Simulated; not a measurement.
{"material": "Pm-3m CoAl(111) on Fm-3m Au(111)", "family": "joints between two conductors", "design": {"substrate": "Au", "film": "CoAl", "fit": 1}, "method": "One abrupt interface between two stoichiometric slabs in vacuum, at 0 K, with the film strained to the substrate. Indices are on the axes of each space group's standard setting. Each crystal was relaxed beforehand in r²SCAN+rVV10 in VASP. The learned potential PET-MAD ranked its faces and endings, and with D3 chose the arrangement, and but for magnetic metals and some other magnets set the film's thinning and inner displacements and each slab's far face, which DFT holds as they are. r²SCAN+rVV10 in our DFT code (PAW, 480 eV, dipole correction) relaxed up to 6 Å on each side of the interface, and the same atoms of each slab alone, for up to three pairs of endings. The values are those of the pair with the highest work of separation less the cost of its two cuts, which is the potential's less what the bare slabs gain in DFT.", "check_against_measurements": {"summary": "The works were compared with published values for 30 pairs. The 6 pairs of solid elements, whose values rest on estimated surface energies, were 0.27 J/m² off (root mean square), but the 24 of a metal on a carbide, nitride or boride, mostly measured as liquid drops and then raised by 28% (the median by which the solid metals' calculated surface energies exceed their liquids' measured surface tensions), were 1.3 J/m² too high on average, and their differences hardly beat predicting none (1.15 against 1.26 J/m²). The work functions of 41 faces, nearly all of elements, were 0.31 eV off, and 0.11 eV too low on average. Works between other compounds, and the distance, are unchecked. About a fifth of the library was added after this comparison: most of its magnets, ordered alloys and semimetals, every crystal of over 24 atoms, and those with Pr, Nd or a noble gas.", "properties": {"work of separation": {"bar": "missed, with an error in a change of 1.18 J/m², against a bar of 0.45 and 1.44 for predicting no change", "least_change_taken_as_resolved": "1.45 J/m²"}, "contact potential": {"bar": "missed, with an error in a change of 0.41 eV, against a bar of 0.30 and 0.82 for predicting no change", "least_change_taken_as_resolved": "0.45 eV"}}}, "warnings": ["Nothing tests how far the two crystals would react in time, or whether this interface could be grown. Other faces, endings or oxygen contents can give very different values."], "caution": "Some of these results are doubtful; see the notes after them.", "substrate": {"formula": "Au", "space_group": "Fm-3m", "lattice_lengths_A": [4.112, 4.112, 4.112], "face": "(111)", "cells_in_the_ending": 1, "outer_planes_before_relaxing": "Au, Au at 2.4 Å", "bare_work_function_eV": 5.24}, "film": {"formula": "CoAl", "space_group": "Pm-3m", "lattice_lengths_A": [2.817, 2.817, 2.817], "face": "(111)", "cells_in_the_ending": 1, "outer_planes_before_relaxing": "Co, Al at 0.8 Å, Co at 1.6 Å, Al at 2.4 Å", "on_the_relaxed_bare_face": "each element's outermost atom lies at a depth of 0.0 Å for Co and 0.6 Å for Al", "note": "The lattice lengths are the unstrained crystal's, and the bare levels the strained film's.", "bare_work_function_eV": 4.5}, "fit": "7 cells of CoAl(111) on 13 of Au(111), with [3-1-2] along [3-41], in 95.2 Å² and 177 atoms; the film is strained by −0.5% and −0.5% in the plane and +0.4% along its normal", "values": {"work_of_separation_J_per_m2": 3.19, "shortest_distance_across_A": 2.5, "contact_potential_eV": -0.74}, "standard_errors": {}, "definitions": {"work_of_separation_J_per_m2": "The energy to part the interface into two relaxed slabs, with the film still strained.", "shortest_distance_across_A": "The shortest distance between an atom of the substrate and one of the film.", "contact_potential_eV": "The film's work function less the substrate's, on the bare faces that join."}, "search": ["the learned potential PET-MAD, with D3's dispersion, relaxed 32 placings of 2 pairs of endings, and has a work of separation of 3.26 J/m² for this one", "CoAl ends, before relaxing and in one cell of its face, in Co, Al at 0.8 Å, Co at 1.6 Å, Al at 2.4 Å"], "other_endings": ["in the same DFT with CoAl ending in Al, Co at 0.8 Å, Al at 1.6 Å, Co at 2.4 Å, which ranks 0.21 J/m² behind: contact potential −0.49 eV and work of separation 2.99 J/m², with a bare work function of 4.75 eV for CoAl and Al–Au nearest across (its joined cell's furthest atom, of Au, moved 1.25 Å; less sure, for a rearranged joined cell)"], "bonding": "shortest distance across 2.50 Å (Co–Au, the film's atom first); contacts within 1.17 times their covalent radii and 0.7 Å of both atoms' shortest: Co–Au 31.5 per nm² at 2.50–2.88 Å, Al–Au 16.8 per nm² at 2.52–2.96 Å", "structure": {"cell_A": [[-2.907, 10.071, 0.0], [-7.268, -7.554, 0.0], [0.0, 0.0, 38.4]], "symbols": "Au Au Au Au Au Au Au Au Au Au Au Au Au Au Au Au Au Au Au Au Au Au Au Au Au Au Au Au Au Au Au Au Au Au Au Au Au Au Au Au Au Au Au Au Au Au Au Au Au Au Au Au Au Au Au Au Au Au Au Au Au Au Au Au Au Al Co Al Co Al Co Al Co Al Co Al Co Al Co Al Co Al Co Al Co Al Co Al Co Al Co Al Co Al Co Al Co Al Co Al Co Al Co Al Co Al Co Al Co Al Co Al Co Al Co Al Co Al Co Al Co Al Co Al Co Al Co Al Co Al Co Al Co Al Co Al Co Al Co Al Co Al Co Al Co Al Co Al Co Al Co Al Co Al Co Al Co Al Co Al Co Al Co Al Co Al Co Al Co Al Co Al Co Al Co Al Co", "substrate_atoms": 65, "positions_from_the_learned_potential_A": [[-5.81, -3.36, 7.42], [-5.81, -5.04, 9.85], [-4.36, -4.2, 12.22], [-5.84, -3.23, 14.43], [-5.84, -4.85, 16.6], [-7.27, -0.84, 7.42], [-7.27, -2.52, 9.85], [-5.81, -1.68, 12.22], [-7.25, -0.75, 14.67], [-6.92, -2.3, 17.05], [-8.72, 1.68, 7.42], [-8.72, -0.0, 9.85], [-7.27, 0.84, 12.22], [-8.81, 1.64, 14.67], [-8.71, 0.0, 17.24], [-4.36, -0.84, 7.42], [-4.36, -2.52, 9.85], [-2.91, -1.68, 12.22], [-4.26, -0.62, 14.58], [-4.17, -2.58, 16.6], [-5.81, 1.68, 7.42], [-5.81, -0.0, 9.85], [-4.36, 0.84, 12.22], [-5.82, 1.71, 14.75], [-5.52, 0.03, 17.07], [-7.27, 4.19, 7.42], [-7.27, 2.51, 9.85], [-5.81, 3.36, 12.22], [-7.35, 4.11, 14.43], [-7.62, 2.71, 17.05], [-2.91, 1.68, 7.42], [-2.91, -0.0, 9.85], [-1.45, 0.84, 12.22], [-2.9, 1.68, 15.79], [-2.73, -0.5, 17.74], [-4.36, 4.19, 7.42], [-4.36, 2.51, 9.85], [-2.91, 3.36, 12.22], [-4.21, 4.0, 14.58], [-4.86, 2.62, 17.74], [-5.81, 6.71, 7.42], [-5.81, 5.03, 9.85], [-4.36, 5.88, 12.22], [-5.69, 6.68, 14.43], [-5.95, 4.91, 16.6], [-7.27, -5.88, 7.42], [-2.91, 10.07, 9.85], [-8.72, 3.36, 12.22], [-7.5, -5.9, 14.57], [-0.16, 0.24, 17.07], [-1.45, 4.19, 7.42], [-1.45, 2.51, 9.85], [-7.27, -4.2, 12.22], [-1.41, 4.18, 14.75], [-1.1, 2.91, 17.74], [-2.91, 6.71, 7.42], [-2.91, 5.03, 9.85], [-8.72, -1.68, 12.22], [-2.83, 6.65, 14.67], [-3.02, 4.77, 17.07], [-1.45, -0.84, 7.42], [-4.36, 7.55, 9.85], [-2.91, 8.39, 12.22], [-1.48, -0.87, 14.75], [-4.33, 7.15, 17.05], [-6.22, -5.52, 30.98], [-4.35, -4.2, 30.14], [-7.05, 3.59, 29.46], [-6.22, -5.52, 28.54], [-4.35, -4.2, 27.77], [-7.05, 3.59, 26.94], [-6.22, -5.52, 26.14], [-4.35, -4.2, 25.34], [-7.05, 3.59, 24.52], [-6.22, -5.52, 23.71], [-4.35, -4.2, 22.87], [-7.04, 3.6, 22.09], [-6.2, -5.52, 21.27], [-4.35, -4.2, 20.43], [-6.98, 3.6, 19.54], [-6.2, -5.67, 18.93], [-6.84, 1.31, 30.98], [-4.97, 2.63, 30.14], [-4.77, 0.36, 29.46], [-6.84, 1.32, 28.54], [-4.97, 2.63, 27.77], [-4.77, 0.36, 26.94], [-6.84, 1.31, 26.14], [-4.97, 2.63, 25.34], [-4.77, 0.36, 24.52], [-6.84, 1.31, 23.72], [-4.98, 2.64, 22.9], [-4.76, 0.35, 22.11], [-6.84, 1.31, 21.29], [-4.96, 2.64, 20.48], [-4.8, 0.37, 19.62], [-6.89, 1.24, 18.95], [-5.18, 4.91, 30.98], [-3.31, 6.23, 30.14], [-3.11, 3.95, 29.46], [-5.18, 4.91, 28.54], [-3.31, 6.23, 27.77], [-3.1, 3.95, 26.94], [-5.18, 4.91, 26.14], [-3.31, 6.23, 25.34], [-3.1, 3.95, 24.52], [-5.18, 4.92, 23.71], [-3.32, 6.23, 22.89], [-3.11, 3.95, 22.11], [-5.19, 4.93, 21.27], [-3.33, 6.25, 20.51], [-3.08, 3.98, 19.62], [-5.06, 5.01, 18.93], [-4.56, -1.92, 30.98], [-2.69, -0.6, 30.14], [-5.39, 7.19, 29.46], [-4.56, -1.92, 28.54], [-2.69, -0.6, 27.77], [-5.39, 7.19, 26.94], [-4.56, -1.92, 26.14], [-2.69, -0.6, 25.34], [-5.39, 7.19, 24.52], [-4.56, -1.92, 23.71], [-2.69, -0.61, 22.9], [-5.4, 7.2, 22.09], [-4.57, -1.93, 21.27], [-2.7, -0.59, 20.48], [-5.43, 7.25, 19.54], [-4.7, -1.86, 18.93], [-2.9, 1.67, 30.98], [-1.03, 2.99, 30.14], [-0.82, 0.72, 29.46], [-2.9, 1.68, 28.54], [-1.03, 2.99, 27.77], [-0.82, 0.72, 26.94], [-2.9, 1.67, 26.14], [-1.03, 2.99, 25.34], [-0.82, 0.72, 24.52], [-2.9, 1.68, 23.73], [-1.02, 2.99, 22.9], [-0.82, 0.72, 22.11], [-2.9, 1.68, 21.33], [-1.03, 2.98, 20.48], [-0.81, 0.68, 19.62], [-2.9, 1.68, 19.04], [-8.5, -2.28, 30.98], [-6.63, -0.96, 30.14], [-6.43, -3.24, 29.46], [-8.5, -2.28, 28.54], [-6.64, -0.96, 27.77], [-6.43, -3.24, 26.94], [-8.5, -2.28, 26.14], [-6.64, -0.96, 25.34], [-6.43, -3.24, 24.52], [-8.51, -2.28, 23.72], [-6.63, -0.97, 22.89], [-6.43, -3.25, 22.09], [-8.51, -2.29, 21.29], [-6.64, -0.98, 20.51], [-6.46, -3.3, 19.55], [-8.55, -2.2, 18.95], [-3.52, 8.51, 30.98], [-8.92, 2.27, 30.14], [-8.71, -0.0, 29.46], [-3.52, 8.51, 28.54], [-8.92, 2.27, 27.77], [-8.71, -0.0, 26.94], [-3.52, 8.51, 26.14], [-8.92, 2.27, 25.34], [-8.71, -0.0, 24.52], [-3.52, 8.51, 23.72], [-8.91, 2.28, 22.89], [-8.71, -0.0, 22.15], [-3.52, 8.52, 21.29], [-8.9, 2.28, 20.51], [-8.71, -0.0, 19.75], [-3.43, 8.51, 18.95]], "relaxed_positions_A": [[-5.81, -3.36, 7.42], [-5.81, -5.04, 9.85], [-4.36, -4.2, 12.22], [-5.82, -3.21, 14.41], [-5.85, -4.82, 16.57], [-7.27, -0.84, 7.42], [-7.27, -2.52, 9.85], [-5.81, -1.68, 12.22], [-7.23, -0.73, 14.67], [-6.9, -2.28, 17.03], [-8.72, 1.68, 7.42], [-8.72, -0.0, 9.85], [-7.27, 0.84, 12.22], [-8.81, 1.64, 14.67], [-8.74, 0.01, 17.23], [-4.36, -0.84, 7.42], [-4.36, -2.52, 9.85], [-2.91, -1.68, 12.22], [-4.24, -0.6, 14.57], [-4.15, -2.59, 16.58], [-5.81, 1.68, 7.42], [-5.81, -0.0, 9.85], [-4.36, 0.84, 12.22], [-5.83, 1.73, 14.76], [-5.48, 0.03, 17.04], [-7.27, 4.19, 7.42], [-7.27, 2.51, 9.85], [-5.81, 3.36, 12.22], [-7.38, 4.11, 14.41], [-7.66, 2.72, 17.04], [-2.91, 1.68, 7.42], [-2.91, -0.0, 9.85], [-1.45, 0.84, 12.22], [-2.9, 1.69, 15.79], [-2.73, -0.52, 17.71], [-4.36, 4.19, 7.42], [-4.36, 2.51, 9.85], [-2.91, 3.36, 12.22], [-4.2, 4.0, 14.55], [-4.89, 2.62, 17.71], [-5.81, 6.71, 7.42], [-5.81, 5.03, 9.85], [-4.36, 5.88, 12.22], [-5.68, 6.66, 14.42], [-5.98, 4.89, 16.58], [-7.27, -5.88, 7.42], [-2.91, 10.07, 9.85], [-8.72, 3.36, 12.22], [-7.52, -5.91, 14.56], [-0.2, 0.27, 17.04], [-1.45, 4.19, 7.42], [-1.45, 2.51, 9.85], [-7.27, -4.2, 12.22], [-1.38, 4.2, 14.75], [-1.08, 2.93, 17.72], [-2.91, 6.71, 7.42], [-2.91, 5.03, 9.85], [-8.72, -1.68, 12.22], [-2.81, 6.65, 14.67], [-3.03, 4.73, 17.04], [-1.45, -0.84, 7.42], [-4.36, 7.55, 9.85], [-2.91, 8.39, 12.22], [-1.47, -0.9, 14.75], [-4.35, 7.11, 17.05], [-6.22, -5.52, 30.99], [-4.35, -4.2, 30.14], [-7.06, 3.59, 29.47], [-6.23, -5.52, 28.54], [-4.36, -4.2, 27.77], [-7.06, 3.6, 26.95], [-6.22, -5.52, 26.14], [-4.36, -4.2, 25.34], [-7.06, 3.6, 24.52], [-6.22, -5.52, 23.71], [-4.36, -4.2, 22.86], [-7.04, 3.6, 22.07], [-6.2, -5.52, 21.25], [-4.35, -4.2, 20.4], [-6.96, 3.6, 19.52], [-6.18, -5.72, 18.89], [-6.85, 1.32, 30.99], [-4.98, 2.64, 30.14], [-4.77, 0.36, 29.47], [-6.85, 1.32, 28.54], [-4.98, 2.64, 27.77], [-4.77, 0.36, 26.95], [-6.85, 1.32, 26.14], [-4.98, 2.64, 25.34], [-4.77, 0.36, 24.52], [-6.84, 1.32, 23.71], [-4.98, 2.64, 22.88], [-4.77, 0.36, 22.09], [-6.84, 1.32, 21.27], [-4.96, 2.65, 20.46], [-4.8, 0.38, 19.61], [-6.9, 1.22, 18.91], [-5.19, 4.91, 30.99], [-3.32, 6.23, 30.14], [-3.11, 3.95, 29.47], [-5.19, 4.91, 28.54], [-3.32, 6.23, 27.77], [-3.11, 3.96, 26.95], [-5.19, 4.91, 26.14], [-3.32, 6.23, 25.34], [-3.11, 3.95, 24.52], [-5.19, 4.92, 23.71], [-3.33, 6.24, 22.89], [-3.11, 3.96, 22.09], [-5.19, 4.93, 21.24], [-3.34, 6.25, 20.49], [-3.07, 3.97, 19.61], [-5.02, 5.04, 18.88], [-4.56, -1.92, 30.99], [-2.69, -0.6, 30.14], [-5.39, 7.19, 29.47], [-4.56, -1.92, 28.54], [-2.69, -0.6, 27.77], [-5.39, 7.19, 26.95], [-4.56, -1.92, 26.14], [-2.69, -0.6, 25.34], [-5.39, 7.19, 24.52], [-4.56, -1.92, 23.71], [-2.7, -0.6, 22.88], [-5.4, 7.2, 22.07], [-4.57, -1.93, 21.25], [-2.71, -0.58, 20.46], [-5.44, 7.27, 19.52], [-4.75, -1.84, 18.89], [-2.9, 1.68, 30.99], [-1.03, 3.0, 30.14], [-0.83, 0.72, 29.47], [-2.9, 1.68, 28.54], [-1.03, 3.0, 27.77], [-0.83, 0.72, 26.95], [-2.9, 1.68, 26.14], [-1.03, 3.0, 25.34], [-0.83, 0.72, 24.52], [-2.9, 1.68, 23.72], [-1.03, 3.0, 22.88], [-0.82, 0.72, 22.1], [-2.9, 1.68, 21.3], [-1.03, 2.98, 20.46], [-0.82, 0.69, 19.62], [-2.89, 1.68, 18.99], [-8.51, -2.28, 30.99], [-6.64, -0.96, 30.14], [-6.43, -3.24, 29.47], [-8.51, -2.28, 28.54], [-6.64, -0.96, 27.77], [-6.43, -3.24, 26.95], [-8.51, -2.28, 26.14], [-6.64, -0.96, 25.34], [-6.43, -3.24, 24.52], [-8.51, -2.28, 23.71], [-6.64, -0.97, 22.89], [-6.44, -3.25, 22.07], [-8.51, -2.28, 21.26], [-6.64, -0.98, 20.49], [-6.47, -3.32, 19.51], [-8.56, -2.18, 18.91], [-3.53, 8.51, 30.99], [-8.92, 2.28, 30.14], [-8.72, -0.0, 29.47], [-3.53, 8.51, 28.54], [-8.92, 2.28, 27.77], [-8.72, -0.0, 26.95], [-3.53, 8.51, 26.14], [-8.92, 2.28, 25.34], [-8.72, -0.0, 24.52], [-3.53, 8.52, 23.71], [-8.92, 2.28, 22.89], [-8.72, -0.0, 22.14], [-3.52, 8.52, 21.27], [-8.9, 2.29, 20.49], [-8.72, 0.0, 19.75], [-3.42, 8.53, 18.91]], "largest_force_eV_per_A": 0.018}, "notes_on_the_results": {"warnings": ["The joined cell has rearranged, moving an atom of Au in Au by 1.2 Å, and another search could end elsewhere."]}, "run_times": ["structure search with the learned potential PET-MAD and D3 (177 atoms): 328 s on 16 vCPUs (AMD EPYC).", "r²SCAN+rVV10 relaxation of a slab in our DFT code, 5 runs (65 to 177 atoms): 113 to 621 s each on 16 vCPUs (AMD EPYC, Intel Xeon).", "r²SCAN+rVV10 single point of a slab in our DFT code, 5 runs (65 to 177 atoms): 201 to 1,623 s each on 16 vCPUs (AMD EPYC, Intel Xeon)."]}